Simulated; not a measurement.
{"formula": "NaAgZnF4", "space_group": "Imma", "property": "point defect", "of": {"defect": "Zn on Na's site"}, "method": {"name": "r²SCAN supercell at one k-point, searched from several starting structures in PBEsol, relaxed in VASP, given its energies by single points in our DFT code, corrected for its size, and set against HSE06's band edges", "program": "VASP 6.6.1 for the supercells' structures, with our DFT code for their energies, our DFT code for the band edges and the permittivity, and pydefect 0.10.1 for the correction", "known_error": "This sort of defect wasn't checked systematically, but donors' levels deeper than 0.1 eV were 0.4 eV from measured ones on average, and anion vacancies' 0.6 eV; formation energies were 0.5 eV off for Schottky and Frenkel pairs, nearly all in halides, and a like calculation of neutral oxygen vacancies was 0.8 eV off. All those tests but the oxygen vacancies' had VASP's energies for the supercells, and not our DFT code's. The cells weren't relaxed again in our DFT code, which would usually change the energies only slightly."}, "notes": ["Charges from +1 to −1 were calculated, in a supercell of 84 atoms whose images lie 11.3 Å apart. There, at one mean-value k-point, away from Γ, VASP relaxed eleven defect structures with PBEsol, and then, with r²SCAN, the best at each charge that the defect held. A relaxation stops, often at its first step in the second functional, once it is predicted to gain under 4 meV more in the first or 8 meV in the second, and that gain is counted. One that runs out of steps may have up to 50 meV left. The size correction (after Kumagai and Oba) uses a static permittivity of 5.4 to 6.9 by axis.", "The remaining notes are on the crystal's structure and ground state.", "r²SCAN puts Cu's and Ag's filled d levels too high, so such a compound's gap is typically 1 to 2 eV too narrow, and can close."], "caution": "Some of these results are doubtful; see the notes after them.", "values": {"host_band_gap_eV": 3.78, "stable_charges": [1, -1], "further_charges_may_be_stable": true, "transition_levels": [{"charges": "+1/-1", "above_valence_band_eV": 3.5, "below_conduction_band_eV": 0.28}], "formation_energy_with_fermi_level_at_valence_band_top_eV": {"+1": -1.12, "-1": 5.88}, "formation_energy_with_fermi_level_in_mid_gap_eV": 0.77, "growth_for_these_energies": {"favours_the_defect": "most", "chemical_potentials_from_elements_at_0_K_eV": {"Zn": -3.8, "Na": -4.01}, "in_equilibrium_with": ["the phases into which the crystal would decompose, in its place", "solid AgF from our own calculations", "solid NaZnF₃ from the Materials Project", "solid Ag₅F₄ from our own calculations", "solid Ag₂ZnF₄ from OQMD"]}, "opposite_growth": {"chemical_potentials_from_elements_at_0_K_eV": {"Zn": -4.45, "Na": -4.21}, "in_equilibrium_with": ["the phases into which the crystal would decompose, in its place", "solid AgF from our own calculations", "solid NaZnF₃ from the Materials Project", "solid Ag₃F₄ (structure by analogy)", "solid Na₂ZnF₄ (structure by analogy)"], "adds_to_formation_energy_eV": 0.45}}, "structure": {"cell": {"a": 6.292, "b": 6.698, "c": 9.392}, "sites": [["Na", "4a", 0, 0, 0], ["Ag", "4e", 0, 0.25, 0.6296], ["Zn", "4c", 0.25, 0.25, 0.25], ["F", "8h", 0, 0.0468, 0.244], ["F", "8i", 0.2338, 0.25, 0.0404]], "relaxed_in": "r²SCAN", "starting_structure": "a calculated one from the Alexandria database"}, "ground_state": {"method": "r²SCAN", "program": "our DFT code", "energy_above_hull_meV_per_atom": 48, "magnetic_order": "none"}, "notes_on_the_results": {"notes": ["Aligned by the mean electrostatic potential, HSE06's valence-band top lies 1.05 eV below r²SCAN's, and its conduction-band bottom 0.55 eV above r²SCAN's, whose gap is 2.18 eV with the supercell's settings. Unless it is said below, a deep level stays put while those edges move, so its depth changes by that edge's shift.", "The formation energies and levels are from single points in our DFT code with r²SCAN, at the same k-point, on the structures that VASP relaxed: the perfect cell's and the defect's at charges of +1, 0 and −1. The elements' energies are our DFT code's too, as the chemical potentials are. The structures, the spins and the orbitals that decide which states count are VASP's. So are r²SCAN's own gap and band edges above.", "The level (+1/−1) takes more than one electron at once, but there the charge 0 lies 0.08 eV higher by a hydrogen-like estimate, so near that a negative U isn't shown.", "At a charge of +1, it has 6 F at 2.02 to 2.11 Å, where Na had 6 F at 2.26 to 2.31 Å. At a charge of −1, it has 3 F at 2.09 to 2.27 Å and 1 Ag at 2.54 Å, where Na had 6 F at 2.26 to 2.31 Å (of which 3 F are now 2.81 to 3.21 Å away), and lies 0.7 Å off the site, and one Ag atom has moved 1.8 Å off its site.", "These energies put the crystal 48 meV per atom above its competing phases of other formulas, so it is taken as level with them, which narrows the chemical potentials' range or fixes them.", "At a charge of −1 the extra electrons spread widely from each of the search's usual starting structures that settled in PBEsol, whose conduction band lies too low. So four distorted starting structures were relaxed again at a k-point where that band lies 0.70 eV higher. The lowest structure that kept those electrons localised was relaxed in r²SCAN at the usual k-point, and kept them there too.", "F₂ is taken as no richer than at 1000 K and 1 bar, and all else is at 0 K. With the Fermi level less than 1.12 eV above the valence-band top its energy is below zero, so it would form until it had pushed the Fermi level back.", "The level (+1/−1) lies inside r²SCAN's own conduction band, and would leave the gap if it moved with that edge to HSE06's. Only the nearest neighbours are listed, so longer bonds may be left out. HSE06 often makes so wide a gap too narrow, by a few tenths of an eV or, in the widest, by over 2 eV, so levels may lie further from one edge or both than is given, and one just inside the true gap may be missed. The edges' error also passes into the formation energies of charged states, and of those with a shallow or localised carrier."]}, "run_times": {"this_property": ["Our DFT code, r²SCAN single point (14 atoms, 48 k-points): 10 s on 4 vCPUs (Intel Xeon).", "Our DFT code, HSE06 single point with band energies (14 atoms, 48 k-points, bands at 1 k-point): 52 s on 16 vCPUs (Intel Xeon).", "Our DFT code, r²SCAN single point with band energies (14 atoms, 5×5×5 k-mesh, bands at 4 k-points): 16 s on 4 vCPUs (Intel Xeon).", "Our DFT code, r²SCAN DFPT Γ-point phonons, permittivity and Born charges with their ground state (14 atoms, 72 k-points, further k-points of its own for the field's response): 79 s on 16 vCPUs (Intel Xeon).", "pydefect, finite-size charge corrections, 11 runs: 2 to 3 s each on 4 vCPUs (AMD EPYC), summing to 30 s.", "Our DFT code, r²SCAN single point, 4 runs (84 atoms, 1 k-point): from 29 s to 1.7 min (spin-polarised) on 4 vCPUs (Intel Xeon), summing to 4.0 min.", "Its runs, timed or not, include those on the perfect crystal, and any on an element, but not those behind its hull of competing phases."]}}